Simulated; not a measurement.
{"formula": "OsSb2", "space_group": "Pnnm", "property": "relaxed structure and ground state", "method": {"name": "revPBE+D3", "program": "dft", "in_general": "The crystal is relaxed with density functional theory in a plane-wave PAW code, using revPBE+D3, with spin. That is revPBE, a GGA functional, with the D3(BJ) correction for dispersion forces. DFT starts from a learned potential's guess (PET-MAD or PET-OMat) where that lies near the starting structure, and from the starting structure too where the guess goes far. A few collinear magnetic orders are tried wherever a moment survives, and the relaxation keeps the starting symmetry unless such an order lowers it. All this is at 0 K, for perfectly ordered crystals, without zero-point energy, spin–orbit coupling or a Hubbard U."}, "structure": {"cell": {"a": 5.942, "b": 6.676, "c": 3.18}, "sites": [["Os", "2a", 0, 0, 0], ["Sb", "4g", 0.1792, 0.358, 0]], "relaxed_in": "revPBE+D3", "starting_structure": "a measured one from the Crystallography Open Database", "before_relaxation": {"space_group": "Pnnm", "cell": {"a": 5.938, "b": 6.696, "c": 3.204}, "sites": [["Os", "2a", 0, 0, 0], ["Sb", "4g", 0.1804, 0.3589, 0]]}}, "values": {"volume_Å3_per_atom": 21.03, "density_g_per_cm3": 11.42, "formation_energy_eV_per_atom": -0.068, "band_gap_eV": 0.38, "least_direct_gap_eV": 0.84, "magnetic_order": "none"}, "measured": ["Measured at 298 K: a = 5.938 Å, b = 6.696 Å and c = 3.204 Å (Bugaris et al., Inorganic Chemistry, 2014; COD 4340967). The relaxed volume is 1.0% smaller. In the measured cell, the relaxed fractional coordinates put every atom within 0.01 Å of its measured place."], "notes_on_the_results": {"notes": ["Relaxed OsSb₂: space group Pnnm, 6 atoms in the primitive cell, 21.03 Å³ per atom, 11.42 g/cm³", "Neighbours: Os has 6 Sb (2 at 2.62 and 4 at 2.66 Å) and 2 Os at 3.18 Å. Sb has 3 Os (1 at 2.62 and 2 at 2.66 Å) and 3 Sb (1 at 2.85 and 2 at 3.18 Å).", "Formation energy: −0.068 eV per atom, from hcp Os (space group P6_3/mmc) and rhombohedral Sb (space group R-3m).", "Magnetism: no moments survive from a start with parallel spins.", "Band gap (revPBE+D3): 0.38 eV, indirect, from the zone-boundary point k = (0.5, 0.5, 0.5) to a point near k = (0, 0, 0.25). The least direct gap is 0.84 eV, at a point near k = (0, 0.23, 0.26). Here k is in the reciprocal axes of the conventional cell."]}, "run_times": {"this_calculation": ["revPBE+D3 single point, 3 runs (6 atoms): from 7 s (72 k-points, spin-polarised) to 10 s (320 k-points) on 4 vCPUs (Intel Xeon), summing to 27 s.", "revPBE+D3 relaxation (6 atoms, 144 k-points, 7 steps): 12 s on 4 vCPUs (Intel Xeon).", "revPBE+D3 single point with band energies, 3 runs (6 atoms, 200 k-points): from 6 s (bands at 10 k-points) to 11 s (bands at 167 k-points) on 4 vCPUs (Intel Xeon), summing to 25 s.", "s-dftd3, D3 dispersion energies at several volumes (6 atoms): 1 s on 4 vCPUs (AMD EPYC).", "Together these used 4.3 vCPU-minutes."]}}